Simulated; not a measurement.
{"material": "amorphous Zr₉₃Y₇ oxide", "nominal_atomic_percent": {"O": 66.27, "Y": 2.36, "Zr": 31.37}, "how_its_cells_were_made": "The learned potential PET-MAD-S 1.6 cooled 6 melts of about 100 atoms (starting temperature 3600 to 4100 K) at 80 to 90 K/ps, with its pressure corrected to DFT's, to 45% of their starting temperature, and then to 300 K in a few ps. VASP, in r²SCAN+rVV10 without spin, then relaxed each glass's atoms and volume at 0 K. Springs kept the hot anions from pairing. So fast a quench leaves more disorder than a real glass has, and the composition may really crystallise or unmix.", "cell": "Number 1 of 6. One cell's values scatter about the glass's.", "atoms_in_the_cell": {"O": 67, "Y": 2, "Zr": 32}, "structure": {"method": "A learned potential's quench, last relaxed in r²SCAN+rVV10 by our DFT code.", "cubic_cell_side_angstrom": 10.797, "positions_angstrom": {"O": [[7.81, 9.96, 10.2], [9.09, 4.07, 10.61], [2.57, 7.04, 9.36], [10.15, 6.16, 2.02], [0.85, 0.25, 6.21], [8.74, 3.94, 5.36], [2.86, 3.69, 8.43], [0.67, 8.43, 2.49], [10.79, 2.48, 7.89], [6.93, 2.53, 0.83], [9.77, 1.59, 5.31], [2.2, 6.25, 6.89], [3.13, 1.09, 8.16], [5.25, 6.73, 9.05], [7.8, 0.28, 5.56], [9.56, 9.07, 7.08], [9.7, 9.95, 1.44], [7.28, 6.35, 6.32], [6.77, 8.48, 5.04], [5.95, 5.04, 3.74], [0.28, 0.29, 3.57], [10.78, 0.05, 8.86], [0.78, 1.31, 0.98], [6.42, 9.66, 7.77], [9.09, 1.46, 10.59], [4.81, 6.2, 6.58], [3.28, 9.67, 1.78], [10.02, 6.26, 6.32], [1.0, 3.54, 0.04], [3.65, 3.63, 5.26], [5.36, 8.58, 0.25], [6.05, 5.15, 1.12], [3.94, 9.38, 9.05], [0.7, 3.87, 5.47], [6.52, 2.36, 4.13], [5.7, 0.17, 0.93], [2.51, 4.76, 2.73], [7.44, 9.92, 2.65], [5.36, 1.31, 6.17], [0.39, 3.19, 2.91], [0.92, 6.14, 0.28], [5.87, 3.63, 6.89], [7.79, 6.22, 9.42], [3.72, 6.48, 4.16], [8.23, 7.36, 0.89], [0.83, 6.13, 4.14], [5.93, 1.46, 9.44], [4.17, 9.12, 6.25], [1.93, 8.78, 7.46], [8.64, 6.63, 3.97], [5.57, 7.46, 2.71], [3.53, 4.45, 0.35], [10.1, 7.85, 9.69], [8.15, 1.51, 7.78], [8.23, 4.04, 7.88], [2.55, 1.49, 3.09], [3.24, 6.99, 1.31], [4.62, 3.06, 2.29], [1.33, 9.57, 0.01], [9.44, 9.04, 4.31], [2.93, 1.36, 5.57], [3.26, 1.85, 0.13], [4.96, 10.66, 3.94], [8.78, 4.13, 2.5], [0.12, 5.32, 8.75], [8.74, 1.57, 2.45], [6.07, 3.99, 9.49]], "Y": [[0.38, 7.41, 7.81], [1.43, 1.71, 9.49]], "Zr": [[3.73, 7.55, 7.67], [1.34, 10.4, 1.96], [1.01, 1.83, 4.71], [6.45, 6.81, 0.01], [4.43, 1.81, 4.09], [9.98, 2.79, 1.21], [6.43, 5.42, 7.92], [4.01, 2.69, 7.07], [2.68, 10.46, 6.87], [5.76, 6.7, 4.81], [2.08, 5.06, 9.76], [9.8, 0.38, 7.1], [3.1, 8.57, 10.73], [4.37, 5.56, 2.3], [7.8, 2.75, 9.45], [8.68, 7.74, 5.77], [6.9, 3.64, 2.61], [5.0, 2.87, 0.05], [9.91, 9.72, 10.23], [5.99, 10.13, 5.91], [2.31, 2.95, 1.63], [5.34, 9.44, 2.31], [10.16, 4.2, 7.17], [9.03, 0.18, 3.9], [9.92, 4.94, 4.02], [5.8, 10.23, 9.55], [7.69, 0.44, 1.06], [9.32, 8.01, 2.54], [1.39, 6.58, 2.21], [9.64, 6.05, 10.64], [2.42, 5.29, 5.17], [7.41, 2.51, 6.08]]}}, "density": {"method": "The volume that VASP's r²SCAN+rVV10 gave after the learned potential's quench.", "known_error": "It was 4% from the measured density (root mean square) in 45 oxide glasses and dense films.", "g_per_cm3": 5.5}, "thermal_conductivity": {"method": "Calculated by the harmonic theory of Allen and Feldman, in r²SCAN+rVV10 without spin, by our plane-wave PAW DFT code. That relaxed the cell's atoms again at its volume, to 0.003 eV/Å, and found its force constants by perturbation theory, at 500 eV and Γ. They were interpolated to 4×4×4 wavevectors, with the long-ranged forces of the Born charges. A mode's diffusivity sums its couplings to the others by the heat flux, and we gave that sum's delta function a Gaussian's standard deviation of 1.1 meV, which is four spacings of the lower half of the modes. The modes have Bose–Einstein statistics, and the structure is frozen at every temperature. Anharmonicity, the long free paths of sound waves, any electrons' heat and a film's interfaces are left out.", "known_error": "It usually reads low, and it failed its check on films. For about 55 bulk oxide glasses at room temperature, it gave a median 0.8 of the measured value, and 0.65 to 1.1 for eight in ten. About a quarter of those were measured as diffusivities, which we multiplied by our own heat capacities. For 19 oxide and nitride films the median was 0.8 too, but that range was 0.5 to 1.6, and it predicted the changes between one laboratory's films no better than assuming none. In–Zn and In–Ga–Zn oxides read 0.45 to 0.75, and no oxide of Hf or Zr could be checked. Other temperatures are nearly unchecked, and the cold values can be much lower still, as Si₃N₄'s was at 100 K.", "at_300_k_w_per_m_k": 1.05, "along_x_y_and_z_at_300_k_w_per_m_k": [1.08, 1.04, 1.04], "by_temperature_w_per_m_k": {"100 K": 0.504, "150 K": 0.722, "200 K": 0.875, "250 K": 0.981, "300 K": 1.05, "400 K": 1.14, "500 K": 1.19, "600 K": 1.22}}, "dielectric_response": {"method": "Perturbation theory in r²SCAN+rVV10 by our DFT code, on a shifted 2×2×2 mesh, with the ions' part from the harmonic modes at Γ. One soft mode can dominate that part in a cell.", "known_error": "These weren't themselves checked against measurements. In 356 oxide cells both constants were a median 2% above those of a method in VASP, whose static constant erred by about 25% against measured oxides. That one was 1.6 to 1.8 times too high for five of nine films with much La or Zr, and only 0.4 to 0.6 of the four highest measured constants, those of Nb₂O₅, SrTa₂O₆, LaLuO₃ and a bismuth borate.", "electronic_dielectric_constant": 4.72, "static_dielectric_constant": 23.7, "mean_born_charges_e": {"O": -2.6, "Y": 3.94, "Zr": 5.19}}, "run_times": ["r²SCAN+rVV10 relaxation, perturbation theory with a field and Allen–Feldman sums in our DFT code (101 atoms): 568 s on 16 vCPUs (AMD EPYC)."]}